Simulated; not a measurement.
{"reaction": "AlMe2Cl(SMe2) → AlMe2Cl + Me2S", "what": "Loss of SMe2 from chloro(dimethyl sulfide)dimethylaluminium as a neutral molecule, in the gas", "ligands": {"Me": "methyl", "SMe2": "dimethyl sulfide"}, "about": "Each species is calculated as one uncharged molecule in vacuum, in its lowest form found, whatever its form in a real solid, liquid or vapour. Molecules are chosen to fill series, and some have never been made.", "series": ["Loss of L from AlMe2ClL as a neutral molecule, in the gas"], "method": {"program": "The DFT code, in Gaussian basis sets, with all electrons and scalar relativity (X2C).", "structures": "Shapes, conformers and spins were searched with the learned potential OrbMol-v2. The lowest few of each spin were then relaxed in PBE0-D3(BJ), which also gave the harmonic vibrations. That used x2c-TZVPPall on C and H, and the energies' basis on other atoms.", "energies": "Single points on those structures, each with a search for lower electronic states, in x2c-TZVPPall (quadruple zeta from K on) with added diffuse functions, and with no counterpoise correction. Open shells are unrestricted, and so is a singlet where that lowers it. Each species has the spin that is lowest in ωB97M-V, which is the main method. ωB97M(2) is a double hybrid.", "CCSD(T)": "On restricted Hartree–Fock orbitals, in x2c-TZVPPall, plus MP2's change on going to x2c-QZVPPall with added diffuse functions. Hf to Hg instead have cc-pwCVTZ-PP and cc-pwCVQZ-PP, with core potentials. The valence is correlated, with any shells just under it, and the rest is frozen. It isn't extrapolated to a complete basis.", "thermal_terms": "An ideal gas at 1 bar, of rigid rotors with PBE0-D3(BJ)'s unscaled harmonic vibrations. The entropy of modes under about 100 cm⁻¹ is damped by Grimme's formula. Only one conformer counts, so entropies and free energies of floppy molecules are rough. All the methods share these terms, and the spin–orbit shift.", "charges_and_bond_orders": "Intrinsic charges and spin populations come from the DFT code's own form of intrinsic atomic orbitals, and bond orders are Wiberg–Mayer indices in similar orbitals.", "spin_orbit_coupling": "Only degenerate radicals' first-order lowering is counted, from their PBE0 orbitals, or for a free atom from the DFT code's built-in PBE atom."}, "check_against_measurements": "On 25 measured binding enthalpies of neutral ligands (mostly CO on transition metals, and amines and ethers on group 13), ωB97M-V is off by a mean of 13 kJ/mol (12%), and misses the marks that were set beforehand. Its changes between like molecules are 52% off, and 23 of the 27 clear ones have the right sign. The other methods' mean errors are PBE0-D3(BJ) 14% (a miss), r²SCAN-D4 17% (a miss), ωB97M(2) 27% (a miss), CCSD(T) 9.9% on 18. CCSD(T)'s leaves out 2 cases with a free Cu atom or opposed spins, withheld by a rule made after this check showed that such values can be far off.", "check_of_the_search": "Of 139 random reactions that were searched again, with 2.5 times the effort and other random starts, 0 of 263 species and 2 of 32 saddles came out over 4 kJ/mol lower. The largest fall in a barrier was 41 kJ/mol (13%). The reaction enthalpies moved by a mean of 0.1 kJ/mol (0.04%). That leaves out 1 whose repeat hadn't ended.", "products_less_reactants": {"enthalpy_at_298_K_kJ_per_mol": {"ωB97M-V": 87.2, "PBE0-D3(BJ)": 93.9, "r²SCAN-D4": 91.9, "ωB97M(2)": 86.7, "CCSD(T)": 87.2}, "agreement": "The 5 values agree on its sign. They span 7 kJ/mol, or 8% of ωB97M-V's.", "its_parts_kJ_per_mol": {"ωB97M-V electronic energy": 93.5, "spin–orbit shift": 0.0, "PBE0-D3(BJ) zero-point energy": -6.5, "heating to 298 K": 0.2}, "PBE0-D3(BJ)_entropy_at_298_K_J_per_mol_K": 168, "ωB97M-V_Gibbs_energy_at_1_bar_kJ_per_mol": {"298 K": 37, "500 K": 3, "700 K": -30}, "D3(BJ)_dispersion's_part_of_PBE0's_value_kJ_per_mol": 19.5}, "the_broken_bond_in_PBE0-D3(BJ)": {"ligand": "SMe2", "distances_Å": {"Al–S": 2.463}, "bond_order": 0.48, "relaxed_force_constant_N_per_m": 67, "ligand's_intrinsic_charge_e": 0.31, "ligand's_Bader_charge_e": 0.03, "electronic_energy_to_part_the_unrelaxed_fragments_kJ_per_mol": 122, "their_relaxation_afterwards_kJ_per_mol": {"the rest": -20, "the ligand": -1}}, "ceilings_on_the_rate": {"method": "A rough ceiling, as no path was searched: the equilibrium constant, times the rate at which the two products would rejoin if every collision of hard spheres 5 Å across did so, and at most kT/h. A barrier to rejoining, a change of spin or the need to line up makes the real rate lower, perhaps by powers of ten. It's the forward rate alone, in the high-pressure limit, so a small molecule at a reactor's pressure can be far slower, and a surface far faster. The rates aren't checked against measurements, and an error of 10 kJ/mol changes one 8-fold at 300 °C. The methods share their entropies, whose error can be tenfold too, and isn't in the spread.", "200 °C": {"log10_of_the_rate_per_s": {"ωB97M-V": 9.0, "PBE0-D3(BJ)": 8.3, "r²SCAN-D4": 8.5, "ωB97M(2)": 9.0, "CCSD(T)": 9.0}, "spread_across_methods_in_powers_of_ten": 0.8, "in_ωB97M-V": {"set_by": "the products' parting", "ΔH_kJ_per_mol": 85, "log10_of_the_prefactor_of_exp(−ΔH/RT)_per_s": 18.3}}, "300 °C": {"log10_of_the_rate_per_s": {"ωB97M-V": 10.6, "PBE0-D3(BJ)": 10.0, "r²SCAN-D4": 10.2, "ωB97M(2)": 10.7, "CCSD(T)": 10.6}, "spread_across_methods_in_powers_of_ten": 0.6, "in_ωB97M-V": {"set_by": "the products' parting", "ΔH_kJ_per_mol": 83, "log10_of_the_prefactor_of_exp(−ΔH/RT)_per_s": 18.2}}, "400 °C": {"log10_of_the_rate_per_s": {"ωB97M-V": 11.7, "PBE0-D3(BJ)": 11.2, "r²SCAN-D4": 11.4, "ωB97M(2)": 11.8, "CCSD(T)": 11.7}, "spread_across_methods_in_powers_of_ten": 0.6, "in_ωB97M-V": {"set_by": "the products' parting", "ΔH_kJ_per_mol": 81, "log10_of_the_prefactor_of_exp(−ΔH/RT)_per_s": 18.0}}}, "species": [{"species": "AlMe2Cl(SMe2)", "name": "chloro(dimethyl sulfide)dimethylaluminium", "formula": "C4H12AlClS", "spin": "singlet", "starts_relaxed": {"by the learned potential": 40, "by DFT, until clearly higher": 1}, "in_PBE0-D3(BJ)": {"bonds_to_the_centre": [{"ligand": "Me", "count": 2, "distances_Å": {"Al–C": 1.957}, "bond_order": 0.8, "relaxed_force_constant_N_per_m": 225, "ligand's_intrinsic_charge_e": -0.4}, {"ligand": "Cl", "count": 1, "distances_Å": {"Al–Cl": 2.169}, "bond_order": 0.8, "relaxed_force_constant_N_per_m": 182, "ligand's_intrinsic_charge_e": -0.45}, {"ligand": "SMe2", "count": 1, "distances_Å": {"Al–S": 2.463}, "bond_order": 0.48, "relaxed_force_constant_N_per_m": 67, "ligand's_intrinsic_charge_e": 0.31}], "angles_degrees": {"C–Al–C": [123], "C–Al–Cl": [114], "C–Al–S": [101], "Cl–Al–S": [98]}, "centre's_charge_e": {"intrinsic": 0.95, "Bader": 2.33}, "dipole_moment_D": 4.45, "highest_filled_level_eV": -7.25, "orbital_gap_eV": 6.83, "zero_point_energy_kJ_per_mol": 395.3, "entropy_at_298_K_J_per_mol_K": 465, "strongest_harmonic_infrared_bands_[cm⁻¹,km/mol]": [[686, 134], [704, 88], [728, 107], [1217, 63], [3112, 58]], "atoms_Å": "Al 0.000 0.000 0.000; C 1.133 -0.987 1.254; H 2.149 -0.584 1.294; H 0.724 -0.925 2.267; H 1.203 -2.050 1.009; C -0.179 1.950 0.014; H -0.693 2.278 0.922; H 0.793 2.452 -0.002; H -0.765 2.322 -0.830; Cl -1.825 -1.041 -0.536; C 1.075 -2.120 -2.332; S 1.222 -0.344 -2.111; C 0.031 0.246 -3.319; H 0.044 -2.429 -2.165; H 1.723 -2.587 -1.593; H 1.411 -2.389 -3.333; H -0.005 1.330 -3.226; H -0.951 -0.174 -3.104; H 0.366 -0.024 -4.319"}}, {"species": "AlMe2Cl", "name": "chlorodimethylaluminium (DMAC)", "formula": "C2H6AlCl", "spin": "singlet", "starts_relaxed": {"by the learned potential": 16, "by DFT, until clearly higher": 1}, "in_PBE0-D3(BJ)": {"bonds_to_the_centre": [{"ligand": "Me", "count": 2, "distances_Å": {"Al–C": 1.941}, "bond_order": 0.83, "relaxed_force_constant_N_per_m": 238, "ligand's_intrinsic_charge_e": -0.37}, {"ligand": "Cl", "count": 1, "distances_Å": {"Al–Cl": 2.114}, "bond_order": 0.94, "relaxed_force_constant_N_per_m": 235, "ligand's_intrinsic_charge_e": -0.39}], "angles_degrees": {"C–Al–C": [128], "C–Al–Cl": [116]}, "centre's_charge_e": {"intrinsic": 1.14, "Bader": 2.31}, "dipole_moment_D": 2.12, "highest_filled_level_eV": -7.92, "orbital_gap_eV": 7.22, "zero_point_energy_kJ_per_mol": 189.9, "entropy_at_298_K_J_per_mol_K": 350, "strongest_harmonic_infrared_bands_[cm⁻¹,km/mol]": [[454, 36], [693, 64], [722, 99], [748, 165], [1220, 48]], "atoms_Å": "Al 0.000 0.000 0.000; C -1.931 0.052 -0.186; H -2.400 -0.671 0.487; H -2.225 -0.234 -1.200; H -2.353 1.036 0.026; C 1.180 1.457 0.505; H 0.649 2.398 0.658; H 1.944 1.617 -0.261; H 1.714 1.215 1.428; Cl 0.928 -1.859 -0.391"}}, {"species": "Me2S", "name": "dimethyl sulfide", "formula": "C2H6S", "smiles": "CSC", "spin": "singlet"}], "run_times": ["search over shapes, conformers and spins, with the learned potential OrbMol-v2, 3 runs (9 to 19 atoms): 14 to 182 s each on 4 vCPUs (AMD EPYC).", "PBE0-D3(BJ) relaxations and vibrations, in the DFT code (19 atoms): 122 s on 8 vCPUs (AMD EPYC).", "single points in four functionals, with PBE0's charges and bond orders, in the DFT code (19 atoms): 90 s on 8 vCPUs (AMD EPYC).", "PBE0-D3(BJ) relaxations and vibrations, in the DFT code, 2 runs (9 to 10 atoms): 12 to 24 s each on 4 vCPUs (AMD EPYC).", "single points in four functionals, with PBE0's charges and bond orders, in the DFT code, 2 runs (9 to 10 atoms): 29 to 35 s each on 4 vCPUs (AMD EPYC).", "CCSD(T) in a triple-zeta basis, and MP2 in a quadruple-zeta one, in the DFT code (19 atoms): 278 s on 16 vCPUs (AMD EPYC).", "CCSD(T) in a triple-zeta basis, and MP2 in a quadruple-zeta one, in the DFT code, 2 runs (9 to 10 atoms): 10 to 15 s each on 8 vCPUs (AMD EPYC).", "PBE0-D3(BJ) single points of the two unrelaxed fragments, in the DFT code (10 atoms): 8 s on 4 vCPUs (AMD EPYC)."]}